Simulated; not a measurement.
{"formula": "Ti3Sn7O20", "space_group": "Cmmm", "property": "point defect", "of": {"defect": "Al on Sn's site", "site": ["Sn", "2c", 0.5, 0, 0.5]}, "method": {"name": "HSE06 supercell at one k-point, with the atoms held where r²SCAN left them after a search in PBEsol, and corrected for its size", "program": "VASP 6.6.1, with our DFT code for the band gap and the permittivities, and pydefect 0.10.1 for the correction", "known_error": "Only two deep acceptors' levels were checked, which were 0.06 and 0.13 eV deeper than measured; it binds localised holes less deeply than our study in r²SCAN, by up to 2 eV in the widest gaps."}, "notes": ["Only the nearest neighbours are listed, so longer bonds may be left out.", "In such a compound of Ti, HSE06's gap may be too wide as well as too narrow, and the levels' depths err with it.", "The remaining notes are on the crystal's structure and ground state.", "The gap in r²SCAN is typically 20 to 30% too narrow, by our tests."], "caution": "Some of these results are doubtful; see the notes after them.", "structure": {"cell": {"a": 6.657, "b": 6.662, "c": 15.678}, "sites": [["Ti", "2a", 0, 0, 0], ["Ti", "4l", 0, 0.5, 0.2995], ["Sn", "2c", 0.5, 0, 0.5], ["Sn", "4k", 0, 0, 0.1993], ["Sn", "4k", 0, 0, 0.3975], ["Sn", "4l", 0, 0.5, 0.0995], ["O", "4h", 0.1942, 0, 0.5], ["O", "4i", 0, 0.2972, 0], ["O", "8n", 0, 0.3088, 0.2032], ["O", "8n", 0, 0.3092, 0.3955], ["O", "8o", 0.1912, 0, 0.0959], ["O", "8o", 0.2029, 0, 0.2987]], "relaxed_in": "r²SCAN", "starting_structure": "a calculated one from the Materials Project"}, "values": {"host_band_gap_eV": 3.7, "stable_charges": [0, -1], "further_charges_may_be_stable": true, "transition_levels": [{"charges": "0/-1", "above_valence_band_eV": 0.43, "below_conduction_band_eV": 3.28}]}, "ground_state": {"method": "r²SCAN", "program": "our DFT code", "energy_above_hull_meV_per_atom": 30, "magnetic_order": "none"}, "notes_on_the_results": {"notes": ["Charges from +1 to −1 were calculated, in a supercell of 120 atoms whose images lie 9.4 Å apart. There, at one mean-value k-point, away from Γ, VASP relaxed ten defect structures with PBEsol, and then, with r²SCAN, the best at each charge that the defect held. A relaxation stops, often at its first step in the second functional, once it is predicted to gain under 4 meV more in the first or 8 meV in the second, and that gain is counted. One that runs out of steps may have up to 50 meV left. The size correction (after Kumagai and Oba) uses a static permittivity of 20 to 23 by axis. Of three sites it is on the one that is lowest at a charge of −1, by 0.07 and 0.09 eV in PBEsol. Its other charges were started only there, and on another site its levels may differ. Of the four sites that Sn has, only three were calculated.", "VASP then ran HSE06 on two of the defect's structures and on the perfect cell, with the atoms held. Those are the states that were stable in r²SCAN or might become so, and the hybrid hasn't tested any other charge. The valence-band top is the perfect cell's highest level, moved by r²SCAN's step from its k-point to the true top, and the gap of 3.7 eV is HSE06's by our DFT code. These values leave out spin–orbit coupling, which hardly changes the ground state's gap.", "As the Fermi level rises through the gap, the defect's charge goes from 0 to −1. (0/−1) lies 0.43 eV above the valence-band top and 3.28 eV below the conduction-band bottom. No positive state was found to be stable in the gap (but no starting structure put a second hole into the first one's distortion).", "Counting from the valence-band top, the study from r²SCAN's energies, in the same gap, has (0/−1) at 0.58 eV. That study's energy at a charge of 0 isn't plain r²SCAN's, whose self-interaction tends to spread a carrier. The trapped hole's energy is taken from its orbital, as calculated in the same structure without that carrier.", "At a charge of −1, it has 6 O at 1.93 to 1.97 Å, where Sn had 6 O at 2.04 to 2.07 Å. At a charge of 0, with one unpaired electron and 76% of the atoms' spin on one O, it has 6 O at 1.90 to 1.99 Å, where Sn had 6 O at 2.04 to 2.07 Å.", "At a charge of 0, HSE06 leaves a force of 0.8 eV/Å, net of any in the perfect cell, on an atom, so that state might gain up to some tenths of an eV by relaxing. With self-interaction taken out, the study in r²SCAN traps a hole 0.58 eV from the valence-band top, at a charge of 0. Methods can differ by half an eV or more on such a carrier, even on one structure."]}, "run_times": {"this_property": ["Our DFT code, r²SCAN single point (30 atoms, 32 k-points): 15 s on 4 vCPUs (Intel Xeon 6975P-C).", "Our DFT code, HSE06 single point with band energies (30 atoms, 36 k-points, bands at 2 k-points): 78 s on 16 vCPUs (AMD EPYC 9R45).", "Our DFT code, r²SCAN single point with band energies (30 atoms, 50 k-points, bands at 4 k-points): 11 s on 4 vCPUs (AMD EPYC 9R45).", "Our DFT code, r²SCAN DFPT Γ-point phonons, permittivity and Born charges with their ground state (30 atoms, 50 k-points, further k-points of its own for the field's response): 5.3 min on 4 vCPUs (AMD EPYC 9R45).", "pydefect, finite-size charge corrections, 17 runs: 2 to 8 s each on 4 vCPUs (AMD EPYC), summing to 58 s.", "Its runs, timed or not, include those on the perfect crystal, and the semilocal search for the defect's structures."]}}